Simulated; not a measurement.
{"formula": "BaAg2IrBr8", "space_group": "P-1", "property": "plasma frequency and Fermi velocity", "method": {"name": "r²SCAN+rVV10", "program": "The DFT code and BoltzTraP2 26.3.1", "known_error": "In our tests on 28 metals, its plasma frequencies missed the measured ones by 13% in the median and were mostly too high, most of all in the magnets Fe and FeSn, at 1.7 and 2.6 times the measured."}, "notes": ["BoltzTraP2 interpolated the bands from 859 irreducible k-points. The sums over the Fermi surface are at 300 K, without spin–orbit coupling. The plasma frequency is Drude's, unscreened. All electrons are taken to have one mean free path λ, which isn't calculated. Correlations that make electrons heavier are left out."], "caution": "The crystal's structure or ground state is in some doubt; see the notes after the results.", "structure": {"cell": {"a": 6.157, "b": 6.7, "c": 8.843, "alpha": 90.5, "beta": 92.95, "gamma": 111.17}, "sites": [["Ag", "2i", 0.0107, 0.4927, 0.7518], ["Ba", "1a", 0, 0, 0], ["Ir", "1b", 0, 0, 0.5], ["Br", "2i", 0.2343, 0.7716, 0.4863], ["Br", "2i", 0.2495, 0.2477, 0.3173], ["Br", "2i", 0.2674, 0.2253, 0.7085], ["Br", "2i", 0.301, 0.6928, 0.9885]], "relaxed_in": "r²SCAN+rVV10", "starting_structure": "a calculated one from the Alexandria database"}, "values": {"plasma_frequency_eV": 1.14, "rms_fermi_velocity_1e5_m_per_s": 1.55, "resistivity_times_mean_free_path_1e-16_ohm_m2": 63.3, "lowest_plasma_frequency_eV": 0.63, "highest_plasma_frequency_eV": 1.41, "resistivity_times_mean_free_path_along_best_axis_1e-16_ohm_m2": 46.5, "resistivity_times_mean_free_path_along_worst_axis_1e-16_ohm_m2": 152}, "ground_state": {"method": "r²SCAN+rVV10", "program": "dft", "energy_above_hull_meV_per_atom": 49, "magnetic_order": "none"}, "notes_on_the_results": {"notes": ["The plasma frequency is 1.41 eV at 5° from the normal to the ac plane, 1.23 at 16° from a and 0.63 at 13° from c, with a root mean square of 1.14. On their own k-mesh, these sums have 0.58 states per eV and atom at the Fermi level.", "The resistivity times λ is 46.5 × 10⁻¹⁶ Ω m² at 3° from the normal to the ac plane, 51.8 at 16° from a and 152 at 13° from c, with a harmonic mean of 63.3.", "The remaining notes are on the crystal's structure and ground state.", "The ground state's Fermi level lies about 0.2 eV below a gap of about 1.8 eV, with 1 hole between them for every 12 atoms.", "In our runs, under 1% of the halogen-rich crystals that began from a measured structure were metals without moments. So the real crystal may distort, split its valences or take moments, and have a gap, though HSE06 seldom opened one in such a metal's own structure."]}, "run_times": {"this_property": ["r²SCAN+rVV10 single point with band energies, 5 runs (12 atoms, 144 k-points): from 17 s (bands at 320 k-points) to 58 s (bands at 859 k-points) on 16 vCPUs, summing to 2.9 min.", "BoltzTraP2, band interpolation and Boltzmann transport, 3 runs (12 atoms, 4 bands): from 2 s (316 irreducible k-points) to 4 s (859 irreducible k-points) on 4 vCPUs (AMD EPYC), summing to 9 s.", "Together these used 46 vCPU-minutes."]}}